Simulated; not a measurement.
{"step": "SiCl3CH2CHCH2* → SiCl2CH2CHCH2* + Cl*", "face": "CoSi₂(111)", "about": "Part of a network of reactions for the thermal atomic layer deposition of CoSi2 on itself. The slab was cut from the crystal at rev-vdW-DF2's lattice (a = 5.349 Å), and is 10.7 Å thick, with its lowest 50% of atoms held and Si outermost. In rev-vdW-DF2 it had the lowest surface energy of 18 endings of 9 low-index faces that aren't polar, each in its smallest cell, at chemical potentials midway between those of the film's equilibria with its two neighbouring solids. In rev-vdW-DF2's tests of this slab with Cl, CO and an adatom, a finer k-mesh than the energies' moved an energy of adsorption by up to 0.02 eV (1.6%), a wider cell (where the site was the same) by 0.01 eV (1.2%), and more held layers by 0.09 eV (7.5%), where the percentages are of those energies' mean size.", "method": "Plane-wave PAW DFT in our DFT code. rev-vdW-DF2 made the structures and vibrations, from starts that learned potentials proposed, and r²SCAN+rVV10, optB88-vdW and RPBE are single points on those structures. optB88-vdW is close kin to rev-vdW-DF2, so their agreement shows little, and RPBE has no dispersion, so it binds large fragments too weakly. A star marks what is adsorbed. Each fragment is alone in its cell on a clean face, where a film that grows is crowded and rough. Energies are electronic, with no zero-point energy unless they say so. The slab is Co36Si72, with its lowest 54 atoms held, in a cell of 1.12 nm² by 30 Å, with a dipole correction. Its k-mesh is 2×2 shifted for structures and 3×3 shifted for energies, which are extrapolated from a Gaussian smearing of 0.2 eV. Each energy had a search for lower electronic states. rev-vdW-DF2's also tested for a magnet, and the other methods have spin only where it found one. Wavenumbers are with the slab held still, so by the reduced mass the stretch of a bond to one of its atoms is too low, by up to about half where that atom is much the lighter. Reactants and products are each at their lowest found, and apart, from runs that aren't among those timed here. For a metal complex that any cycle doses, a whole silane, H2, O2, O3 and N2O, that is only among the forms in which it lands from the gas. Free molecules and solids were relaxed in rev-vdW-DF2 too, in cells and meshes of their own, and each method has one cutoff for them and the slab. Atoms count as bonded within 1.22 times the sum of their covalent radii plus 0.1 Å, and hollows of different stacking aren't told apart.", "search": "The learned potential PET-MAD began 18 scans and 40 guesses with the bonds half made, and refined the lowest, which it also tried at 24 other places. Another learned potential climbed from 32 copies of the lowest tops. DFT tried 3 of the lowest paths, and a lower one may exist. Moves between sites and conformers are taken to be faster than the step. One calculator jumped between all these structures, which is the likely cause of any warning on its trajectory's energy.", "known_errors": ["Against 15 barriers of small molecules on Ru, Rh, Ir and NiAl, derived from measurements (three are those of functionals that match molecular beams, one of them RPBE), the mean absolute error was 0.41 eV (46% of the mean size) in rev-vdW-DF2, 0.50 (55%) in r²SCAN+rVV10, 0.35 (39%) in optB88-vdW and 0.16 (18%) in RPBE. On average rev-vdW-DF2 put the 7 from the gas 0.56 eV (77%) too low, the 5 splittings on the surface 0.29 eV (31%) too low and the 3 recombinations 0.28 eV (22%) too high. In rev-vdW-DF2, 29 differences between them of over 0.2 eV (0.87 on average) were 58% off, and 86% had the right sign. So rev-vdW-DF2 missed our pass mark (0.2 eV and 25%, with differences under 50% off and 85% right in sign). RPBE met it. Trends between faces are barely tested. No measured case had a halogen, a precursor or a large ligand, or was on Mo or a silicide.", "A random 162 steps were searched again on PET-MAD alone, about three times as hard and from another seed. In rev-vdW-DF2 its top was over 0.1 eV lower (about 14% of a typical barrier) in 24, and that much higher in 11. Only 10 of the lower ones were converged saddles that lead to the products, and those were at most 0.5 eV lower.", "As a test of the program alone, VASP made r²SCAN+rVV10 single points on the same structures for 1099 steps of smaller fragments without spin. Its barriers differed from our DFT code's by a mean 0.004 eV (0.6% of their mean size), and by at most 0.03."], "outcome": "The top is a saddle that was converged on DFT's forces, with a negative curvature along its mode. DFT relaxations from its two sides gave the structures before and after it. Those could stop at 0.05 eV/Å, so either may be a shelf and no true minimum.", "top_above_the_reactants_eV": {"rev-vdW-DF2": 0.95, "r²SCAN+rVV10": 1.06, "optB88-vdW": 1.01, "RPBE": 1.22, "range": "0.27 eV, 25% of their mean size (0.11 eV without RPBE)"}, "top_above_the_free_molecule_eV": {"rev-vdW-DF2": 0.29, "r²SCAN+rVV10": 0.18, "optB88-vdW": 0.3, "RPBE": 1.85, "range": "1.67 eV, 255% of their mean size (0.12 eV without RPBE)", "signs": "agree"}, "reaction_energy_eV": {"rev-vdW-DF2": -0.95, "r²SCAN+rVV10": -1.23, "optB88-vdW": -0.69, "RPBE": -0.58, "range": "0.65 eV, 75% of their mean size (0.54 eV without RPBE)", "signs": "agree"}, "rates": {"about": "By transition-state theory, at kT/h over the highest in free energy of the top and the two sides, with no tunnelling, diffusion or count of equivalent paths. Where two fragments meet, a constant is per site, and is to be multiplied by both coverages. The adsorbate's atoms vibrate harmonically on a rigid slab, with imaginary modes and those under 50 cm⁻¹ raised to that, which understates the entropy of what is loosely bound.", "°C": [200, 300, 400], "forward": {"rev-vdW-DF2_zero_point_change_to_the_top_eV": -0.02, "rev-vdW-DF2_prefactor_over_the_top_at_300_°C_per_s": "1.9e+12", "log10_rate_constant_per_s": {"rev-vdW-DF2": [2.4, 4.1, 5.4], "r²SCAN+rVV10": [1.2, 3.2, 4.6], "optB88-vdW": [1.7, 3.6, 4.9], "RPBE": [-0.4, 1.8, 3.4], "range": [2.8, 2.3, 2.0], "range_without_RPBE": [1.2, 0.9, 0.8]}}, "backward": {"rev-vdW-DF2_zero_point_change_to_the_top_eV": 0.0, "rev-vdW-DF2_prefactor_over_the_top_at_300_°C_per_s": "5.0e+12", "log10_rate_constant_per_s": {"rev-vdW-DF2": [-7.6, -4.1, -1.6], "r²SCAN+rVV10": [-11.7, -7.5, -4.5], "optB88-vdW": [-5.4, -2.3, 0.0], "RPBE": [-6.4, -3.1, -0.7], "range": [6.3, 5.2, 4.5], "range_without_RPBE": [6.3, 5.2, 4.5]}}, "from_the_gas": {"about": "Of an ideal gas that is trapped at every collision, and then either leaves or takes this step, on 15 sites a nm².", "collisions_per_site_and_s_at_10_Pa": [6100.0, 5500.0, 5100.0], "log10_chance_per_collision": {"rev-vdW-DF2": [-10.3, -9.7, -9.2], "r²SCAN+rVV10": [-9.2, -8.7, -8.4], "optB88-vdW": [-10.4, -9.7, -9.2], "RPBE": [-26.9, -23.4, -20.8], "range": [17.7, 14.7, 12.4], "range_without_RPBE": [1.2, 1.0, 0.8]}}}, "in_rev-vdW-DF2": {"apart": {"SiCl3CH2CHCH2*": "C to 1 Si (×2)", "SiCl2CH2CHCH2*": "C to 1 Co and 1 Si (×2); Si to 1 Co and 2 Si", "Cl*": "Cl to 1 Co and 1 Si"}, "along_the_path": {"before": {"eV_against_the_top_on_the_structures_mesh": -0.95, "parting_Si9–Cl11_Å": 2.06, "bonded": "C to 1 Si (×2)"}, "top": {"eV_against_the_top_on_the_structures_mesh": 0.0, "parting_Si9–Cl11_Å": 2.34, "bonded": "C to 1 Si (×2); Cl to 1 Si"}, "after": {"eV_against_the_top_on_the_structures_mesh": -1.7, "parting_Si9–Cl11_Å": 3.58, "bonded": "C to 1 Si (×2); Si to 1 Co and 1 Si; Cl to 1 Co and 1 Si"}}, "at_the_top": {"bonds_to_the_slab_Å": {"C1–Si(s)": [1.96], "C4–Si(s)": [1.98], "Cl11–Si(s)": [2.33]}, "own_bonds_Å": {"C1–C4": 1.57, "C4–C6": 1.53, "C6–Si9": 1.89, "Si9–Cl10": 2.1, "Si9–Cl11": 2.34, "Si9–Cl12": 2.1}, "bader_charge_e": -1.41, "bader_charges_e": {"C1": -0.59, "C4": -0.52, "C6": -0.67, "Si9": 2.37, "Cl10": -0.72, "Cl11": -0.68, "Cl12": -0.73}, "work_function_eV": {"clean": 5.15, "with_it": 5.03}, "largest_move_of_a_slab_atom_Å": 0.34, "wavenumbers_cm-1": "121i 39 68 71 80 91 135 154 183 215 221 267 322 370 412 440 475 547 646 713 751 885 988 1016 1057 1105 1151 1194 1268 1371 1379 2897 2907 2938 2951 2965", "structure_Å": "C1 0.00 0.00 1.74; H2 -0.48 -0.64 2.50; H3 -0.24 1.04 2.02; C4 1.55 -0.21 1.79; H5 1.75 -1.21 2.21; C6 2.22 0.85 2.66; H7 1.87 0.80 3.71; H8 1.99 1.86 2.28; Si9 4.10 0.70 2.74; Cl10 4.66 1.06 4.74; Cl11 4.90 2.85 2.31; Cl12 4.66 -1.33 2.72; Si(s) -0.96 -0.25 0.05; Si(s) 2.53 -0.25 0.06; Si(s) 4.62 3.02 0.00"}}, "notes": ["SiCl3CH2CHCH2* is taken as it lands from the gas, with no full bond from its Si to the slab. A form with one may be much lower, and may be the one in which it lands on another face.", "In RPBE the reactant lies above the free molecule at this structure, so that method's rates here mean little."], "run_times": ["a search for a fragment's poses with the learned potential PET-MAD (120 atoms): 1,204 s on 16 vCPUs (AMD EPYC).", "a search for a step's saddles with the learned potential PET-MAD (120 atoms): 2,488 s on 16 vCPUs (AMD EPYC).", "rev-vdW-DF2 search for a saddle and its ends in our DFT code, with the learned potential PET-MAD choosing the steps (120 atoms): 1,677 s on 16 vCPUs (AMD EPYC).", "rev-vdW-DF2 relaxation of a slab in our DFT code (108 atoms): 32 s on 16 vCPUs (AMD EPYC).", "rev-vdW-DF2 single point on a slab in our DFT code, with a search for lower electronic states, 3 runs (108 to 120 atoms): 27 to 506 s each on 16 vCPUs (AMD EPYC).", "r²SCAN+rVV10 single point on a slab in our DFT code, with a search for lower electronic states, 2 runs (108 to 120 atoms): 159 to 309 s each on 16 vCPUs (AMD EPYC).", "optB88-vdW single point on a slab in our DFT code, with a search for lower electronic states, 2 runs (108 to 120 atoms): 43 to 97 s each on 16 vCPUs (AMD EPYC).", "RPBE single point on a slab in our DFT code, with a search for lower electronic states, 2 runs (108 to 120 atoms): 38 to 80 s each on 16 vCPUs (AMD EPYC).", "searches for saddles and their ends with a learned potential, and not DFT (120 atoms): 25 s on one shared H100.", "rev-vdW-DF2 force constants of an adsorbate by finite differences in our DFT code, 2 runs (120 atoms): 865 s each on 16 vCPUs (AMD EPYC)."]}